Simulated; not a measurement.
{"material": "amorphous Ca₀.₆Si₀.₄O₁.₄ on 4H-SiC", "family": "amorphous insulators on GaN and silicon carbide", "design": {"channel": "4H-SiC", "host": "Ca", "guest": "Si", "share": 0.4, "nitrogen": 0}, "what": "one cell of amorphous Ca₀.₆Si₀.₄O₁.₄", "formula": "Ca28O66Si19", "method": "Quenched from the melt with the learned potential PET-MAD, which also gave the vibrations, and relaxed with its cell in r²SCAN (our DFT code). The gap with vibrations is from one snapshot, so its difference from the gap at rest is noisy. A gap is at Γ. It passes over one filled level for every 20 anions, and up to as many empty ones that are spread over fewer than ten atoms. The optical permittivity is from r²SCAN in VASP.", "check_against_measurements": {"summary": "Barriers for holes were compared with 18 photoemission values from three groups, mostly of simple oxides on GaN. A change of insulator within one group's values was 0.63 eV off, against 1.03 eV for predicting no change, but among the metal oxides alone it was hardly better than predicting no change. Barriers for electrons failed the same check (1.6 eV off, no better than no change), and oxynitrides, the interface's own dipole and the other properties are unchecked.", "properties": {"barrier for holes": {"bar": "missed, with an error in a change of 0.63 eV, where 0.5 was allowed and predicting no change gives 1.03", "least_change_taken_as_resolved": "0.65 eV"}}, "failed": {"barrier for electrons": "an error in a change of 1.63 eV, against a bar of 0.50 and 1.60 for predicting no change"}}, "known_limit": "Against 12 measured cases on GaN and SiC, ten of this method's conduction edges were within about 0.8 eV, as often high as low. MgO's was about 3 eV too low, and that of an oxide of Al and Ti 1.5 eV too high. So a change in the barrier for electrons between insulators was no better than predicting none.", "caveats": ["By our own rule, a cell is partly crystallised if its cations' strongest Bragg peak is over half a perfect crystal's. Glassy ones have 0.15 to 0.4 of it, and some lie between.", "The hybrid's gaps of these glasses can miss those of real films by about 2 eV either way. Silica's is 9.9 eV against a measured 8.9 (Afanas'ev and Stesmans, 2000), and MgO's barriers on GaN are 2.3 eV for holes and 0.1 for electrons, against a measured 1.2 and 2.8 (Supardan and colleagues, 2019)."], "quench_ps": 14.4, "partly_crystallised": false, "density_g_cm3": 2.861, "optical_permittivity_zz": 2.743, "gap_ev": {"r2scan": 4.352, "hse06": 5.373, "dielectric_dependent_pbe0": 7.159, "dielectric_dependent_pbe0_with_vibrations": 7.129}, "cations": {"Ca": {"anions_around": 6.25, "median_bond_angstrom": 2.406}, "Si": {"anions_around": 4.0, "median_bond_angstrom": 1.628}}, "largest_force_left_ev_angstrom": 0.033, "structure_from_learned_potential": {"lattice_angstrom": [[11.636, 0.0, 0.0], [0.0, 11.636, 0.0], [0.0, 0.0, 11.636]], "sites_fractional": [["O", 0.847, 0.8561, 0.2487], ["O", 0.8079, 0.0938, 0.2709], ["Si", 0.7264, 0.5682, 0.4161], ["Ca", 0.2563, 0.0291, 0.1448], ["Ca", 0.6046, 0.3322, 0.4113], ["O", 0.3782, 0.7616, 0.8612], ["O", 0.8904, 0.3167, 0.904], ["Ca", 0.4222, 0.8152, 0.0569], ["Ca", 0.5439, 0.0771, 0.5537], ["O", 0.4627, 0.9392, 0.6751], ["Ca", 0.6087, 0.0356, 0.277], ["O", 0.2031, 0.4786, 0.849], ["O", 0.9441, 0.9131, 0.7396], ["Ca", 0.8697, 0.006, 0.1103], ["Ca", 0.0947, 0.245, 0.2745], ["Ca", 0.0866, 0.0093, 0.6232], ["Si", 0.1061, 0.0001, 0.3605], ["O", 0.421, 0.9167, 0.23], ["Ca", 0.5653, 0.811, 0.7955], ["O", 0.7198, 0.7116, 0.423], ["O", 0.279, 0.4013, 0.6099], ["O", 0.158, 0.7132, 0.8348], ["Si", 0.4209, 0.2184, 0.2421], ["Ca", 0.29, 0.174, 0.4545], ["O", 0.0855, 0.2489, 0.9842], ["O", 0.9829, 0.399, 0.7068], ["O", 0.2155, 0.9205, 0.7877], ["Ca", 0.6553, 0.7193, 0.2267], ["O", 0.7104, 0.2983, 0.2248], ["O", 0.3277, 0.5157, 0.4183], ["O", 0.5989, 0.7256, 0.0353], ["O", 0.9927, 0.4198, 0.0925], ["Si", 0.7691, 0.1891, 0.5675], ["O", 0.4836, 0.4256, 0.7203], ["O", 0.9416, 0.5441, 0.8717], ["Si", 0.8269, 0.2262, 0.2414], ["Ca", 0.0795, 0.8768, 0.9273], ["O", 0.5713, 0.6155, 0.8485], ["O", 0.3466, 0.2429, 0.7511], ["O", 0.477, 0.1476, 0.1313], ["O", 0.7604, 0.437, 0.7746], ["O", 0.6787, 0.5316, 0.2916], ["Ca", 0.841, 0.4729, 0.2118], ["Si", 0.868, 0.8065, 0.6909], ["O", 0.4763, 0.6889, 0.2819], ["O", 0.472, 0.1542, 0.3561], ["O", 0.2993, 0.7766, 0.647], ["Si", 0.5567, 0.0888, 0.0222], ["Si", 0.9191, 0.7668, 0.1712], ["Ca", 0.3449, 0.0592, 0.818], ["Si", 0.8923, 0.4277, 0.8101], ["O", 0.3949, 0.8512, 0.4629], ["Si", 0.6742, 0.8098, 0.5146], ["O", 0.0365, 0.9047, 0.4364], ["O", 0.7729, 0.7594, 0.7825], ["O", 0.6904, 0.514, 0.0216], ["O", 0.4602, 0.2639, 0.5558], ["Ca", 0.1062, 0.5487, 0.9896], ["Ca", 0.6277, 0.2991, 0.7857], ["O", 0.4633, 0.3502, 0.2384], ["Ca", 0.0763, 0.5835, 0.7158], ["O", 0.1632, 0.3473, 0.4259], ["O", 0.8941, 0.2178, 0.1111], ["Si", 0.3561, 0.8974, 0.5937], ["O", 0.8927, 0.1227, 0.5798], ["O", 0.2831, 0.202, 0.2416], ["O", 0.6937, 0.1408, 0.4599], ["O", 0.8461, 0.6514, 0.1531], ["O", 0.0665, 0.0353, 0.2309], ["Si", 0.5812, 0.5938, 0.987], ["O", 0.7716, 0.3252, 0.5485], ["Ca", 0.9516, 0.3813, 0.5036], ["Ca", 0.6587, 0.5674, 0.6866], ["Ca", 0.1614, 0.3212, 0.7649], ["Si", 0.0888, 0.1226, 0.9189], ["O", 0.105, 0.1172, 0.4364], ["O", 0.2813, 0.0129, 0.578], ["Ca", 0.5883, 0.3565, 0.0872], ["Si", 0.1821, 0.7362, 0.1862], ["O", 0.8638, 0.5416, 0.4235], ["Ca", 0.3793, 0.5355, 0.224], ["O", 0.218, 0.6132, 0.1355], ["Ca", 0.8742, 0.092, 0.7775], ["O", 0.9485, 0.7089, 0.6335], ["O", 0.6331, 0.9164, 0.4372], ["O", 0.5896, 0.7449, 0.603], ["Ca", 0.3785, 0.5457, 0.8491], ["Si", 0.3418, 0.8654, 0.3317], ["O", 0.4652, 0.5272, 0.0302], ["Ca", 0.4597, 0.6494, 0.4643], ["O", 0.2107, 0.8369, 0.0942], ["O", 0.2527, 0.7584, 0.3069], ["Si", 0.9625, 0.3055, 0.0243], ["O", 0.2462, 0.9719, 0.3452], ["O", 0.5902, 0.2035, 0.9486], ["O", 0.4729, 0.9957, 0.9581], ["O", 0.7898, 0.8606, 0.5806], ["Si", 0.2631, 0.7909, 0.7872], ["O", 0.9365, 0.8159, 0.0411], ["O", 0.9739, 0.0503, 0.9491], ["O", 0.9145, 0.3016, 0.3188], ["Ca", 0.8136, 0.667, 0.9539], ["Ca", 0.8471, 0.9861, 0.4245], ["Ca", 0.0074, 0.6956, 0.4477], ["O", 0.0828, 0.1412, 0.78], ["O", 0.6979, 0.1505, 0.6864], ["O", 0.0454, 0.7334, 0.2306], ["Si", 0.2229, 0.4579, 0.4865], ["O", 0.6298, 0.5196, 0.5035], ["O", 0.2041, 0.0633, 0.9637], ["O", 0.1192, 0.5454, 0.524], ["O", 0.663, 0.0248, 0.0839], ["Si", 0.3976, 0.3342, 0.6584]]}, "structure_after_r2scan": {"lattice_angstrom": [[11.48, -0.2, -0.084], [-0.2, 11.9, 0.308], [-0.084, 0.308, 11.534]], "sites_fractional": [["O", 0.8458, 0.8477, 0.2492], ["O", 0.8063, 0.0948, 0.2741], ["Si", 0.7226, 0.5663, 0.4176], ["Ca", 0.265, 0.0341, 0.1361], ["Ca", 0.6034, 0.3319, 0.4082], ["O", 0.3813, 0.747, 0.8718], ["O", 0.8812, 0.3304, 0.914], ["Ca", 0.4304, 0.8081, 0.0769], ["Ca", 0.5351, 0.0736, 0.5529], ["O", 0.4651, 0.9321, 0.6825], ["Ca", 0.6031, 0.041, 0.2813], ["O", 0.2044, 0.4822, 0.8496], ["O", 0.9529, 0.9061, 0.7325], ["Ca", 0.8703, 0.0091, 0.1165], ["Ca", 0.0907, 0.2547, 0.2728], ["Ca", 0.0834, 0.0163, 0.6161], ["Si", 0.1019, 0.0044, 0.3551], ["O", 0.4254, 0.9246, 0.2415], ["Ca", 0.5682, 0.7982, 0.796], ["O", 0.6996, 0.7059, 0.4177], ["O", 0.2856, 0.4072, 0.609], ["O", 0.1507, 0.7148, 0.8511], ["Si", 0.418, 0.2212, 0.2418], ["Ca", 0.2874, 0.1825, 0.4589], ["O", 0.0809, 0.2507, 0.9693], ["O", 0.9836, 0.4094, 0.7124], ["O", 0.2305, 0.9159, 0.8035], ["Ca", 0.6693, 0.7136, 0.2147], ["O", 0.7098, 0.295, 0.2131], ["O", 0.3303, 0.5199, 0.4091], ["O", 0.6094, 0.7231, 0.0222], ["O", 0.0097, 0.4133, 0.0965], ["Si", 0.7668, 0.1775, 0.5638], ["O", 0.4905, 0.4165, 0.7251], ["O", 0.9453, 0.5486, 0.8745], ["Si", 0.8256, 0.2263, 0.2424], ["Ca", 0.0845, 0.8844, 0.9314], ["O", 0.5739, 0.6095, 0.8452], ["O", 0.335, 0.2433, 0.7521], ["O", 0.4785, 0.1574, 0.1338], ["O", 0.7602, 0.4448, 0.7702], ["O", 0.6836, 0.5276, 0.2911], ["Ca", 0.8339, 0.4696, 0.195], ["Si", 0.8759, 0.799, 0.6878], ["O", 0.4805, 0.6867, 0.2463], ["O", 0.4632, 0.1552, 0.3606], ["O", 0.2882, 0.7774, 0.6588], ["Si", 0.55, 0.0929, 0.0255], ["Si", 0.9239, 0.769, 0.1734], ["Ca", 0.3464, 0.0628, 0.8224], ["Si", 0.892, 0.4372, 0.8133], ["O", 0.3911, 0.857, 0.4718], ["Si", 0.6718, 0.8031, 0.5113], ["O", 0.0351, 0.908, 0.4375], ["O", 0.777, 0.7591, 0.7815], ["O", 0.6965, 0.5168, 0.0275], ["O", 0.4607, 0.2635, 0.5623], ["Ca", 0.1151, 0.5564, 0.9905], ["Ca", 0.6439, 0.2906, 0.7663], ["O", 0.4663, 0.35, 0.2371], ["Ca", 0.0868, 0.5874, 0.7168], ["O", 0.1641, 0.3505, 0.427], ["O", 0.9032, 0.2181, 0.1177], ["Si", 0.3525, 0.8958, 0.6039], ["O", 0.8871, 0.108, 0.5727], ["O", 0.2782, 0.2064, 0.2345], ["O", 0.6845, 0.1467, 0.4537], ["O", 0.8573, 0.6502, 0.1548], ["O", 0.0594, 0.0356, 0.2239], ["Si", 0.5862, 0.5921, 0.9856], ["O", 0.7742, 0.3123, 0.5636], ["Ca", 0.9493, 0.3906, 0.5081], ["Ca", 0.6464, 0.5614, 0.6821], ["Ca", 0.158, 0.3265, 0.769], ["Si", 0.0776, 0.1259, 0.9115], ["O", 0.1037, 0.1176, 0.4288], ["O", 0.2845, 0.0126, 0.5813], ["Ca", 0.5831, 0.3507, 0.0737], ["Si", 0.1879, 0.7407, 0.195], ["O", 0.8608, 0.5515, 0.4394], ["Ca", 0.382, 0.528, 0.2131], ["O", 0.2175, 0.6211, 0.1472], ["Ca", 0.8659, 0.0651, 0.7709], ["O", 0.9571, 0.7063, 0.6372], ["O", 0.6362, 0.9146, 0.4372], ["O", 0.5835, 0.7385, 0.6012], ["Ca", 0.3852, 0.5375, 0.8438], ["Si", 0.3366, 0.8805, 0.3404], ["O", 0.4686, 0.521, 0.0284], ["Ca", 0.4604, 0.6591, 0.4377], ["O", 0.2188, 0.8422, 0.1004], ["O", 0.2602, 0.7643, 0.3177], ["Si", 0.9676, 0.308, 0.0248], ["O", 0.2424, 0.9792, 0.3422], ["O", 0.5828, 0.2014, 0.9387], ["O", 0.4531, 0.0023, 0.9793], ["O", 0.7967, 0.8436, 0.571], ["Si", 0.2643, 0.7864, 0.8031], ["O", 0.9376, 0.8234, 0.0426], ["O", 0.9614, 0.0522, 0.9455], ["O", 0.908, 0.3043, 0.3233], ["Ca", 0.8232, 0.6703, 0.9526], ["Ca", 0.8464, 0.9794, 0.4235], ["Ca", 0.0094, 0.6982, 0.4496], ["O", 0.072, 0.1436, 0.7705], ["O", 0.6934, 0.1294, 0.6823], ["O", 0.0506, 0.7417, 0.2392], ["Si", 0.2254, 0.461, 0.4832], ["O", 0.6232, 0.5096, 0.5015], ["O", 0.1933, 0.0673, 0.9585], ["O", 0.1227, 0.5438, 0.5201], ["O", 0.6581, 0.0302, 0.0881], ["Si", 0.3984, 0.3327, 0.6609]]}, "run_times": ["r²SCAN and HSE06 on the channel's crystal in our DFT code (8 atoms): 8 s on 16 vCPUs (Intel Xeon).", "melt, quench and vibrations of the glass with PET-MAD, 6 runs (113 atoms): 1,828 to 2,548 s each on 4 vCPUs (AMD EPYC).", "r²SCAN relaxation of the glass in our DFT code, 6 runs (113 atoms): 233 to 663 s each on 16 vCPUs (AMD EPYC, Intel Xeon).", "levels of the glass in our DFT code, once with HSE06 and twice with dielectric-dependent PBE0, 6 runs (113 atoms): 206 to 513 s each on 16 vCPUs (AMD EPYC, Intel Xeon).", "melt and quench of the insulator on the channel with PET-MAD, 10 runs (288 atoms): 1,222 to 1,606 s each on 16 vCPUs (AMD EPYC).", "r²SCAN relaxation of the stack in our DFT code, 10 runs (384 atoms): 162 to 609 s each on 16 vCPUs (AMD EPYC, Intel Xeon)."]}